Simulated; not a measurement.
{"formula": "Sc4Pd2CuAl", "space_group": "R-3m", "property": "electric field gradients and quadrupole couplings", "method": {"name": "r²SCAN", "program": "our DFT code", "known_error": "In our tests on 74 crystals, 83 quadrupole couplings of various elements lay typically 10% from the measured ones, and within 25% four times in five, though small ones can be far off."}, "notes": ["The gradients are for atoms at rest. Vzz is the tensor's principal value of largest size. A coupling is the size of eQVzz/h, for the isotope's tabulated quadrupole moment Q (Stone, IAEA, INDC(NDS)-0833, 2021). A site's number counts its element's sites in the structure's order.", "The gradient at Pd is what is left of large parts that cancel. In our repeats of gradients over 0.3 × 10²¹ V/m² that passed our other checks, our DFT code's and VASP's sizes differed by over a quarter at 3 of 36 sites of Pd and 12 of 55 of Pt."], "caution": "Some of these results are doubtful; see the notes after them.", "values": {"sites": {"Sc1": {"Vzz_1e21_V_per_m2": 0.44, "asymmetry": 0.0, "isotope": "45Sc", "quadrupole_coupling_size_MHz": 2.34, "highest_NQR_line_MHz": 0.501}, "Sc2": {"Vzz_1e21_V_per_m2": -0.73, "asymmetry": 0.0, "isotope": "45Sc", "quadrupole_coupling_size_MHz": 3.91, "highest_NQR_line_MHz": 0.838}, "Pd": {"Vzz_1e21_V_per_m2": -0.02}, "Cu": {"Vzz_1e21_V_per_m2": 0.66, "asymmetry": 0.0, "Vzz_axis": "along c (towards a neighbouring Sc)", "isotope": "63Cu", "quadrupole_coupling_size_MHz": 3.53, "highest_NQR_line_MHz": 1.77}, "Al": {"Vzz_1e21_V_per_m2": -0.54, "asymmetry": 0.0, "isotope": "27Al", "quadrupole_coupling_size_MHz": 1.92, "highest_NQR_line_MHz": 0.576}}}, "structure": {"cell": {"a": 4.675, "c": 22.951}, "sites": [["Sc", "6c", 0, 0, 0.12], ["Sc", "6c", 0, 0, 0.3712], ["Pd", "6c", 0, 0, 0.243], ["Cu", "3a", 0, 0, 0], ["Al", "3b", 0, 0, 0.5]], "relaxed_in": "r²SCAN", "starting_structure": "a calculated one from the Alexandria database"}, "ground_state": {"method": "r²SCAN", "program": "our DFT code", "energy_above_hull_meV_per_atom": 26, "magnetic_order": "none"}, "notes_on_the_results": {"notes": ["By Löwdin's projections, Cu's d orbitals hold 9.70 electrons, and dxy + dx²−y² − (dxz + dyz)/2 − dz² is 0.00, with z along the axis of Vzz. These counts move charge from anions to cations, so they compare only between sites with like neighbours, and to about 0.03 electron. A positive imbalance makes Vzz more positive, but uneven p orbitals, which aren't counted, often outweigh it.", "At Sc1, Sc2, Pd and Al, a coarser mesh of k-points may change the gradient by up to a quarter, or by 0.04 × 10²¹ V/m² where it is small.", "At Pd the asymmetry comes out as 0.00, and 105Pd's coupling and highest NQR line as 0.384 and 0.115 MHz. Only Vzz is given as a value, and it shows only that the gradient is near zero, since in a metal so small a one may be mostly the k-mesh's noise."]}, "run_times": {"this_property": ["Our DFT code, r²SCAN single point with electric field gradients (8 atoms, 2,916 k-points): 15 s on 16 vCPUs (AMD EPYC).", "Our DFT code, r²SCAN single point with electric field gradients (8 atoms, 1,372 k-points): 26 s on 4 vCPUs (AMD EPYC).", "Our DFT code, r²SCAN single point (8 atoms, 784 k-points): 24 s on 4 vCPUs (AMD EPYC).", "Together these used 7.3 vCPU-minutes."]}}